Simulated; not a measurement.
{"property": "adsorption energy", "adsorbate": "IMe", "adsorbate_name": "1,3-dimethylimidazol-2-ylidene", "adsorbate_formula": "C5H8N2", "surface": "amorphous SiO₂ with 4.1 OH per nm²", "series": ["Adsorption of IMe on hydroxylated amorphous oxides, changing the oxide", "Adsorption of IMe on the metals, nitrides and oxides that meet in selective deposition, changing the surface", "Adsorption of IMe on amorphous SiO₂, changing how the surface is ended"], "definition": "The energy of the slab with one adsorbate, less those of the relaxed clean slab and the free adsorbate, so that a negative one means binding. It has no zero-point, thermal or spin–orbit term.", "method": "Plane-wave PAW DFT, with a dipole correction and Gaussian smearing of 0.01 eV, extrapolated to none. r²SCAN+rVV10 relaxed the slabs at a cutoff of 570 eV with the Γ point. rev-vdW-DF2, RPBE-D3, HSE06-D3 and ωB97M-V are self-consistent single points on those structures, at 510 eV (570 for ωB97M-V). D3 is the dftd3 library's, with zero damping for RPBE and Becke–Johnson damping for HSE06. The free adsorbate is in a box, at Γ, relaxed from a conformer that the learned potential OrbMol chose. The DFT code's cutoffs are the middle of a smooth edge, and its single points have its search for lower electronic states. The slab's runs have no spin, and that with the adsorbate was tested for a magnetic state.", "slab": "The slab was cut from a glass that the learned potential PET-MAD-S 1.6 quenched from the melt, and that r²SCAN+rVV10 relaxed to zero stress. Its lower part is held, and the cut bonds there are capped with H or OH. That potential chose which silanols to condense, and annealed the top, and r²SCAN+rVV10 then chose among several forms. Its cell has 60 O, 29 Si and 12 H, and one adsorbate on one side, which is 0.69 per nm².", "search": "The learned potential PET-MAD with D3 and another learned potential proposed poses from 240 starts and 48 further moves. DFT took a few steps in 21 trials, and went on to relax 6. The search was for the whole molecule, and didn't look for its reactions, whose products may lie much lower. Starts were put in contact, so a barrier may lie between the gas and a structure here.", "known_errors": "Against 14 measured energies of small molecules on hydroxylated silica, r²SCAN+rVV10 failed our check. It missed them by 0.51 eV on average (95% of their mean), mostly binding too strongly, and changes between like cases by 0.30 eV (326%). The other methods' errors in the energies were 83% in rev-vdW-DF2, 78% in RPBE-D3, 101% in HSE06-D3 and 93% in ωB97M-V. All but one of those cases set a powder against the best site of a small patch of glass, which has deep hollows and strained Si. They leave out additions across a Si–O bond, by a rule made after the first results. On quartz, the one crystal, r²SCAN+rVV10's error was 5%. In 76 adsorptions of molecules on silicon and, less often, its oxide and nitride, mostly weak ones, the mean differences from our values corrected to CCSD(T) were 8% (0.05 eV) for r²SCAN+rVV10, 10% for rev-vdW-DF2, 12% for ωB97M-V, 15% for RPBE-D3 and 17% for HSE06-D3. In 70 random cases, two searches that were at least as thorough as this one differed by over 0.05 eV in five (by up to 1.2 eV, or about 50%), and in a sixth only one of them found a minimum with the molecule whole. So a lower structure is missed in a few per cent or more. In 25 cases, 1.3 to 2 times the area moved the energy by 0.02 eV on average (1%), and 0.19 at most. In 27 cases on nine crystalline faces, a slab half as thick again moved it by 0.01 eV on average (1%) and 0.08 at most, but on rutile TiO₂(110) the thickness moved it by up to 0.3 eV (12%). ", "notes": ["This is one patch of 1.5 nm² of one glass, whose sites differ from each other and from other patches'. It has strained small rings, and hollows about 5 Å deep.", "The energies here count from a higher, metastable form."], "adsorption_energy_eV": {"r²SCAN+rVV10": -1.25, "rev-vdW-DF2": -1.23, "RPBE-D3": -1.16, "HSE06-D3": -1.29, "ωB97M-V": -1.21}, "agreement": "The 5 functionals agree on the sign. They span 0.13 eV, or 10% of r²SCAN+rVV10's value.", "lower_product_from_another_start": {"about": "So in r²SCAN+rVV10 the whole adsorbate is at best metastable. The barrier to this wasn't calculated and may be high, and other products may lie lower.", "binding": "It has become C5H9N2 (with H from the slab, with no bond to the surface). Within the slab 1 O–H bond opened.", "energy_from_the_same_zero_eV": {"r²SCAN+rVV10": -2.22, "rev-vdW-DF2": -2.23, "RPBE-D3": -2.26, "HSE06-D3": -2.26, "ωB97M-V": -2.14}}, "log10_of_the_desorption_rate_per_s": {"about": "Only an estimate, which takes the binding energy for the barrier. Its prefactor of 1e16 per second is assumed, and could be off by two or three powers of ten. Each 0.1 eV of error in the energy is about another, and r²SCAN+rVV10 mostly binds too strongly, so the true rate is probably higher, and may lie outside the range. A reaction may come first.", "150 °C": {"r²SCAN+rVV10": 1, "range_over_the_functionals": [1, 2]}, "300 °C": {"r²SCAN+rVV10": 5, "range_over_the_functionals": [5, 6]}}, "in_r²SCAN+rVV10": {"geometry": {"about": "A bond here is a distance within 0.4 Å of the sum of two covalent radii, or 0.3 Å with H.", "binding": "1 of its C is bonded to 1 Si of the surface.", "bonds_to_the_surface": {"adsorbate C (which had bonds to 2 N) to surface Si (which had bonds to 4 O)": {"ang": [1.95], "bond_index_ICOBI": [0.65]}}, "height_of_its_lowest_C_over_the_outermost_O_ang": 0.31, "its_most_changed_bonds_free_and_adsorbed_ang": {"C–N": [[1.364, 1.345], [1.364, 1.346], [1.446, 1.459], [1.446, 1.458]]}, "angles_free_and_adsorbed_deg": {"at its bonded C": [[101.7], [105.9]]}, "largest_move_in_the_slab_but_for_H_ang": {"O": 0.91}, "shortest_distance_to_its_periodic_images_ang": 6.35}, "parts_of_the_energy_eV": {"straining_the_slab": 2.34, "straining_the_adsorbate": 0.12, "between_its_periodic_images_without_the_slab": 0.0, "joining_the_two_in_those_shapes": -3.71}, "rVV10's_term_within_the_whole_eV": -0.35, "bader_charges_e": {"net_on_the_adsorbate's_atoms": 0.11, "at_its_closest_bonds_before_and_after": {"adsorbate C (which had bonds to 2 N)": [0.79, 0.62], "surface Si (which had bonds to 4 O)": [3.35, 3.32]}}, "dipole_of_the_free_adsorbate_debye": 2.51, "shift_of_the_vacuum_level_on_adsorption_eV": -1.23, "structure": {"about": "In Å, from the slab's nearest atom, with z along the outward normal.", "cell_ang": [[12.048, 0.0, 0.0], [-0.184, 12.041, 0.0], [0.0, 0.0, 32.0]], "adsorbate": ["C -1.56 1.32 2.64", "N -0.21 0.80 2.83", "C 0.52 0.90 3.99", "C 1.74 0.37 3.74", "N 1.72 -0.03 2.42", "C 2.87 -0.62 1.73", "C 0.53 0.23 1.86", "H -2.09 0.67 1.95", "H -2.07 1.34 3.60", "H -1.52 2.33 2.23", "H 0.11 1.34 4.89", "H 2.60 0.23 4.36", "H 3.64 0.13 1.58", "H 3.27 -1.44 2.34", "H 2.55 -1.01 0.77"], "nearest_atoms_of_the_slab": ["Si 0.00 0.00 0.00", "O -1.16 -1.09 0.67", "O 0.79 -1.23 -0.86", "O 1.12 1.25 -0.26", "O -2.02 4.54 1.03", "O 3.54 2.23 0.11", "H 5.88 -0.06 0.26", "O 5.88 -0.99 0.52", "O -1.18 0.86 -0.86", "H -2.11 5.31 1.59", "O -3.58 -1.30 -0.14", "O 6.12 1.85 0.07", "Si 2.34 1.96 -0.96", "O 2.96 0.91 -2.02", "O -2.77 2.97 -0.89", "Si -2.13 -2.00 -0.21", "Si -2.98 4.46 -0.29", "Si 4.93 2.85 -0.43", "Si 0.12 -2.19 -2.00"]}}, "orbital_levels_from_the_vacuum_eV": {"about": "A thin slab's edges differ from a thick crystal's, and may be those of either face. An empty level within 1.2 eV of the vacuum is left out.", "r²SCAN+rVV10": {"clean_slab_over_the_whole_zone": {"highest_filled": -8.15, "lowest_empty": -1.94}, "free_adsorbate": {"highest_filled": -5.04}, "with_the_adsorbate_on_the_mesh": {"highest_filled": -6.22, "shares_of_those_on_the_adsorbate": [0.8]}}, "HSE06": {"clean_slab_over_the_whole_zone": {"highest_filled": -9.09, "lowest_empty": -1.75}, "free_adsorbate": {"highest_filled": -5.76}, "with_the_adsorbate_on_the_mesh": {"highest_filled": -6.77, "shares_of_those_on_the_adsorbate": [0.88]}}}, "runs_below": "They are those on the slab with its adsorbate, and any that ran out of memory. The references' had like inputs, and are left out with their warnings. The first steps were stopped after six on purpose, which the DFT code can call a failure.", "run_times": ["relaxations with a learned potential, and not DFT (116 atoms): 69 s on one shared H100.", "search for poses with the learned potential PET-MAD-S 1.6.0 and D3 (116 atoms): 1,259 s on 16 vCPUs (AMD EPYC).", "r²SCAN+rVV10 first steps from several poses in the DFT code, 6 runs (116 atoms): 119 to 236 s each on 8 vCPUs (AMD EPYC).", "r²SCAN+rVV10 relaxation, 6 runs (116 atoms): 24 to 356 s each on 8 vCPUs (AMD EPYC, Intel Xeon).", "r²SCAN+rVV10 single point, 2 runs (116 atoms): 84 to 151 s each on 8 vCPUs (AMD EPYC).", "rev-vdW-DF2 and RPBE single points, 2 runs (116 atoms): 33 s each on 8 vCPUs (AMD EPYC).", "HSE06 single point, 2 runs (116 atoms): 11 to 13 s each on one H200.", "ωB97M-V single point, 2 runs (116 atoms): 19 to 37 s each on one H200."]}